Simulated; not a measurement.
{"formula": "Y2Ni3PtIn2", "space_group": "P3m1", "property": "optical response and colour of a metal", "method": {"name": "r²SCAN", "program": "dft", "known_error": "In our tests on 21 metals, its reflectance near 633 nm missed the measured one by 4 percentage points in the median, but by 19 to 28 in copper, TiN and AuAl₂, and in an earlier test by 38 in VN."}, "notes": ["The spectrum is that of independent particles, without local fields or spin–orbit coupling. The free electrons' damping isn't calculated, but taken as 0.1 eV. The transitions between bands are smeared by 0.1 eV, and their lifetimes, which would smooth peaks and dips, are left out.", "A reflectance is a flat surface's at normal incidence, and the colour is that of its mirror reflection in daylight. They and ε are means over polarisations. The film is free-standing and has that mean ε, and the sunlight is AM1.5G. The sphere is far smaller than the wavelength, and a value for a range is a mean over photon energy.", "The lowest plasmon is taken as the first energy at which ε₁ rises through zero with an ε₂ under 2, or under 5 if that zero is sharp. The strongest peak of energy loss can lie far higher. Over 8 eV ε₁ often grazes zero, so the plasmon can be many eV wide, and another zero could have counted. Its energy hasn't been tested against measurement."], "values": {"unscreened_plasma_energy_of_free_electrons_eV": 4.41, "least_unscreened_plasma_energy_over_polarisations_eV": 3.62, "polarisation_of_plasmon_and_onset": "across c", "lowest_plasmon_eV": 12.85, "interband_onset_eV": null, "reflectance_percent": {"450 nm": 47, "550 nm": 54, "633 nm": 56, "650 nm": 57}, "permittivity_at_633_nm": {"ε1": -4.6, "ε2": 13}, "interband_ε2": {"0.5 eV": 85, "0.75 eV": 37, "1 eV": 25, "1.25 eV": 23, "1.5 eV": 20, "2 eV": 13, "3 eV": 7.5, "5 eV": 7.4}, "plasmonic_quality_−ε1/ε2_at_633_nm": 0.34, "colour_CIELAB": {"L*": 78, "a*": -2, "b*": 7, "C*": 7}, "sunlight_absorbed_by_an_opaque_piece_percent": 39, "daylight_through_a_10_nm_film_percent": 32, "width_of_hyperbolic_range_eV": 0.0, "absorption_of_a_small_sphere_in_water_um2_per_um3": {"400 to 700 nm": 24, "700 to 1350 nm": 5.8}, "mean_interband_ε2_from_800_to_2500_nm": 33}, "structure": {"cell": {"a": 4.422, "c": 8.637}, "sites": [["Y", "1a", 0, 0, 0], ["Y", "1b", "1/3", "2/3", 0.4899], ["Ni", "1a", 0, 0, 0.3285], ["Ni", "1a", 0, 0, 0.6519], ["Ni", "1b", "1/3", "2/3", 0.1683], ["Pt", "1b", "1/3", "2/3", 0.8392], ["In", "1c", "2/3", "1/3", 0.2482], ["In", "1c", "2/3", "1/3", 0.7305]], "relaxed_in": "r²SCAN", "starting_structure": "a calculated one from the Open Quantum Materials Database"}, "ground_state": {"method": "r²SCAN", "program": "dft", "energy_above_hull_meV_per_atom": 115, "magnetic_order": "none"}, "notes_on_the_results": {"notes": ["The free electrons' plasma energy is 4.41 eV (4.8 across c and 3.6 along c). The plasmon is given for light polarised across c, where the crystal conducts best. That polarisation's ε₁ first rises through zero at 3.41 eV, but with an ε₂ of 7.5 that is too damped to count as a plasmon. The lowest zero that is sharp, or has little loss, is the plasmon at 12.85 eV.", "Up to 8 eV, the mean ε₂ of the transitions between bands has a local peak of 9.3 at 3.9 eV. For light polarised across c, the ε₂ of the transitions between bands is already over 1 at 0.3 eV, the lowest energy that is looked at, so no onset is given. A clear window, in which it stays under 1 just above the plasmon, is looked for only where the plasmon lies under 5 eV.", "At 633 nm, by axis, ε is −6.7 + 13i across c and −0.18 + 14i along c. Depending on the polarisation, it reflects 59% across c and 48% along c, a contrast of 11 points.", "The absorption of a small sphere of it in water has no strong, clear peak between 0.5 and 5 eV, but rises to 60 μm² per μm³ by 5 eV. The sphere's plasmon needs ε₁ near −3.5 and a small ε₂.", "From 3.91 eV to 4.76 eV, ε₁ is negative for one polarisation and positive for another, and that is the widest of several such stretches. But to count as hyperbolic it has to be larger in size than ε₂ in both, and no such range is 0.05 eV wide. Within that stretch it comes nearest at 3.96 eV, where ε is 0.61 + 8.5i across c and −0.75 + 11i along c."]}, "run_times": {"this_property": ["r²SCAN single point with independent-particle optics (8 atoms, 450 k-points, 136 bands, k·p interpolation between the k-points): 2.9 min on 4 vCPUs (Intel Xeon)."]}}